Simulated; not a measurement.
{"formula": "Fe6Ge2P", "space_group": "P-62m", "property": "magnetocrystalline anisotropy and orbital moments", "method": {"name": "r²SCAN with spin–orbit coupling, in the projected form, by second variation, summed by tetrahedra, without the spins' canting", "program": "dft", "known_error": "On 20 ferromagnetic metals in our tests, given their measured structures and orders, it had the measured easy direction for 16 and the anisotropy constant within a factor of two for 10, but another order can reverse its sign. r²SCAN has no unique form for spins that can tilt. On 60 random magnets with small cells, in the DFT code but with smearing, older PAW data and coarser k-meshes, the spin–orbit part in its multicollinear form, which we trust less, differed from the projected form's by a median of 21%, and had the other sign for 6."}, "notes": ["The anisotropy is for 0 K, and includes the dipolar energy. We haven't tested the orbital moments against measurements.", "An element's sites are numbered as they come in the structure.", "The remaining notes are on the crystal's structure and ground state.", "r²SCAN puts the magnetic metals Cr, Fe and Co too low in energy beside many of their compounds, so one that has been made can seem unstable, most of all where that element is among its competing phases.", "r²SCAN can give a metal moments that are too large, or that the real one lacks, and can choose the wrong order."], "values": {"anisotropy_constant_MJ_per_m3": -0.27, "anisotropy_energy_meV_per_magnetic_atom": -0.03, "easy_plane_at_right_angles_to": "c", "direction_is_clear_of_the_k_point_error": true, "field_that_turns_it_out_of_the_plane_T": 0.49, "spin_magnetisation_T": 1.37, "orbital_moments_μB": {"spins along c": {"Fe1": 0.036, "Fe2": 0.054}, "spins along a": {"Fe1": 0.037, "Fe2": 0.054}}}, "structure": {"cell": {"a": 6.357, "c": 3.08}, "sites": [["Fe", "3f", 0.2516, 0, 0], ["Fe", "3g", 0.6124, 0, 0.5], ["Ge", "2c", "1/3", "2/3", 0], ["P", "1b", 0, 0, 0.5]], "relaxed_in": "r²SCAN", "starting_structure": "a guess, made by putting other elements into another crystal's structure, and relaxing or resizing it with learned potentials"}, "ground_state": {"method": "r²SCAN", "program": "dft", "energy_above_hull_meV_per_atom": 48, "magnetic_order": "ferromagnetic"}, "notes_on_the_results": {"notes": ["Spin–orbit coupling is added to the collinear state by second variation. In r²SCAN the spin moments within atomic spheres are Fe1 1.89, Fe2 2.57, Ge −0.10, P −0.08 μB.", "The spins lie in the plane at right angles to c. Along c they cost 0.0297 meV per magnetic atom more, so K = −0.265 MJ/m³, to within about 0.022 from the k-points and how they are summed.", "In meV per magnetic atom, the energy along a less that along c is made of −0.0392 from spin–orbit coupling in second variation with smearing, +0.0050 from removing the smearing and +0.0045 from the dipolar fields between the atoms (without a sample's shape). Half the change in each element's spin–orbit energy is Fe −0.0205, Ge −0.0213, P +0.0017. That splits what two elements cause together equally between them, and would add up to the first part if second order were exact.", "Orbital moments are means over a site's atoms, projected on orthogonalised (Löwdin) atomic orbitals, in second variation, and positive where parallel to the atom's spin.", "As a magnet it has no easy axis, and so no magnetic hardness.", "The dipolar part is summed over the spin density of the run without spin–orbit coupling. It leaves out each atom's field on itself, taking an atom to be all the points that lie nearest to it. With touching spheres as the atoms, it would be +0.0041 meV per magnetic atom, in place of +0.0045.", "In its projected form, r²SCAN sees the spin density only along the direction that is being tested, so a tilt of the spins away from that direction has no exchange field. Symmetry lets the spins cant when they lie along some of these directions. The projected form leaves out the energy of that canting, which can exceed the whole anisotropy, and reverse its sign.", "The finest k-mesh has 3,456 points. The directions' energies are summed on it by tetrahedra, which have no smearing but converge more slowly with the k-mesh. The density, the spin and orbital moments and the elements' shares have a Gaussian smearing of 0.1 eV. The PAW data and the cutoff, of 561 eV, are the defaults of the DFT code."]}, "run_times": {"this_property": ["r²SCAN single point (9 atoms, 432 k-points, spin-polarised): 39 s on 4 vCPUs (Intel Xeon).", "NumPy and SciPy, dipolar sum over the spin density: 6 s on 4 vCPUs (Intel Xeon).", "r²SCAN single point with force-theorem magnetic anisotropy, continued from the converged state (9 atoms, 432 k-points, 3,456-point k-mesh for the non-self-consistent bands, spin-polarised): 10 min on 4 vCPUs (Intel Xeon).", "Together these used 44 vCPU-minutes."]}}